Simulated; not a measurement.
{"formula": "K3Sc3NpTe8", "space_group": "R-3m", "property": "orbital make-up of the electronic states", "method": {"name": "r²SCAN+rVV10, with Löwdin's projections of the states", "program": "our DFT code", "known_error": "In our tests on 61 crystals, our DFT code and VASP agreed within 0.05 eV on a centre and 1 point on a share nine times in ten, but another choice of orbitals often changes a share by 10 to 60% of itself, and typically moves a centre by 0.1 eV, or by 0.3 for an early metal's d and 0.7 for a metal's p."}, "notes": ["Our DFT code projects the states on free atoms' orbitals, made orthogonal by Löwdin's method, and our own script averages over energy, so counts and shares are approximate.", "A shell's centre is the mean energy of the middle 80% of its filled states, over all its element's atoms, and its marks are the means around their 10% and 90% points. Its count includes its share of the bonds, so a formally empty shell has one too.", "Energies are from the valence-band top, and states are counted down to −12 eV, or −17 for K 3p, Sc 3d, Np 6d, Te 5s and Te 5p. A shell may have gaps between its marks, so its centre is a mean and needn't be a level. Weight in a distant band can pull a mark far out, and the centre too.", "In reality the 5f states of Np are much changed by spin–orbit coupling and by correlation, which are left out, so their figures are only a rough guide.", "The shares of the highest filled and the lowest empty state are means over any states that are degenerate with them. Those within 0.3 eV can differ, since a flatter band nearby can outweigh that state.", "The rest of the states lies in shells that aren't named, such as most elements' outer s, or in no orbital, as between the atoms. Most metals' empty p shells aren't projected on, so their neighbours' counts and shares take in part of that weight.", "The d shells of Sc and Np are wide enough to take in part of the neighbours' states, so their weight in the filled states can be too high.", "These states are calculated without spin–orbit coupling, which would split Te 5p.", "The remaining notes are on the crystal's structure and ground state.", "A partly filled 5f shell has several states in r²SCAN, and a calculation can end in one that is up to 0.1 eV per atom above the lowest, with another gap and another ranking of the magnetic orders.", "The ground state's moments on neptunium are the spins alone, without the orbital moments that spin–orbit coupling brings. The real moments on neptunium, and their order, may be quite different, or they may vanish.", "With moments on an open 5f shell, the gap in r²SCAN+rVV10 was typically one to two thirds of HSE06's in our tests, both without spin–orbit coupling, which may narrow them.", "With spin–orbit coupling a gap in r²SCAN+rVV10 is usually too narrow, so it needn't be nearer the real one than the gap without.", "r²SCAN+rVV10 can choose the wrong magnetic order, or give one to a crystal that really has none."], "caution": "The crystal's structure or ground state is in some doubt; see the notes after the results.", "values": {"filled_shells": {"K 3p": {"electrons_per_atom": 6.0, "centre_eV": -14.03, "lower_mark_eV": -14.1, "upper_mark_eV": -14.0}, "Sc 3d": {"electrons_per_atom": 1.6, "centre_eV": null, "lower_mark_eV": null, "upper_mark_eV": -1.1}, "Np 6d": {"electrons_per_atom": 2.4, "centre_eV": null, "lower_mark_eV": null, "upper_mark_eV": -1.2}, "Np 5f": {"electrons_per_atom": 4.0, "centre_eV": -1.0, "lower_mark_eV": -1.8, "upper_mark_eV": -0.6}, "Te 5s": {"electrons_per_atom": 1.8, "centre_eV": -10.31, "lower_mark_eV": -10.8, "upper_mark_eV": -9.5}, "Te 5p": {"electrons_per_atom": 4.7, "centre_eV": -1.89, "lower_mark_eV": -3.2, "upper_mark_eV": -0.8}}, "shares_within_0.3_eV_of_the_valence_band_top_percent": {"Te 5p": 80, "Np 5f": 14, "Sc 3d": 3, "Np 6d": 1, "the rest": 2}, "shares_within_0.3_eV_of_the_conduction_band_bottom_percent": {"Np 5f": 76, "Te 5p": 12, "Sc 3d": 9, "Np 6d": 1, "the rest": 2}, "shares_of_the_highest_filled_state_percent": {"Te 5p": 85, "Np 5f": 14, "the rest": 1}, "shares_of_the_lowest_empty_state_percent": {"Np 5f": 86, "Sc 3d": 9, "Te 5p": 3, "the rest": 1}, "other_spins_edge_below_the_valence_band_top_eV": 0.23, "other_spins_edge_above_the_conduction_band_bottom_eV": 0.7, "top_and_bottom_have_opposite_spins": true}, "structure": {"cell": {"a": 8.536, "c": 24.437}, "sites": [["K", "9d", 0.5, 0, 0.5], ["Sc", "9e", 0.5, 0, 0], ["Np", "3a", 0, 0, 0], ["Te", "6c", 0, 0, 0.2667], ["Te", "18h", 0.1603, 0.8397, 0.5981]], "relaxed_in": "r²SCAN+rVV10", "starting_structure": "a calculated one from the Alexandria database"}, "ground_state": {"method": "r²SCAN+rVV10", "program": "our DFT code", "energy_above_hull_meV_per_atom": 29, "magnetic_order": "ferromagnetic", "kind_of_order_is_decided_in_this_method": false}, "notes_on_the_results": {"notes": ["Part of Sc 3d lies far down, among the s bands, which pull its lower mark down to −6.3 eV, and can pull its centre too, which comes out at −1.95 eV, so neither is given as a value.", "Part of Np 6d lies far down, among the s bands, which pull its lower mark down to −10.3 eV, and can pull its centre too, which comes out at −3.17 eV, so neither is given as a value.", "The highest energy at which K 3p holds most of the states is −13.97 eV, and the next band begins 2.70 eV above that.", "The remaining notes are on the crystal's structure and ground state.", "The magnetic order is undecided, since the states that were compared may fill their orbitals differently."]}, "run_times": {"this_property": ["Our DFT code, r²SCAN+rVV10 single point with density of states (15 atoms, 4×4×4 k-mesh, 8×8×8 k-mesh for the density of states, spin-polarised): 2.7 min on 16 vCPUs (Intel Xeon)."]}}